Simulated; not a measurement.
{"formula": "Na2SrCdF6", "space_group": "P2_1/c", "property": "Bader charges", "method": {"name": "r²SCAN, with Bader's analysis of the density", "program": "our DFT code", "known_error": "In our tests on over 100 crystals, our DFT code's and VASP's mean charges of an element differed by 0.01 e in the median, and by about 0.3 e at most, in perchlorates, where our DFT code's match a calculation with all the electrons."}, "notes": ["A Bader charge is not an oxidation state: in a salt it's usually smaller, and in an alloy it also counts how the atoms share the space.", "Our own script averages the atoms' charges, and gives any maximum of the density on a bond between two like atoms of a non-metal or metalloid to those atoms.", "The remaining notes are on the crystal's structure and ground state.", "The gap of a halide in r²SCAN is typically 25 to 35% too narrow, by our tests."], "structure": {"cell": {"a": 5.861, "b": 6.118, "c": 10.173, "beta": 124.24}, "sites": [["Na", "4e", 0.2274, 0.0435, 0.7233], ["Sr", "2a", 0, 0, 0], ["Cd", "2d", 0.5, 0, 0.5], ["F", "4e", 0.1291, 0.1569, 0.4574], ["F", "4e", 0.2324, 0.6956, 0.4004], ["F", "4e", 0.4017, 0.1055, 0.2618]], "relaxed_in": "r²SCAN", "starting_structure": "a calculated one from the Alexandria database"}, "values": {"mean_charges_e": {"Na": 0.91, "Sr": 1.71, "Cd": 1.49, "F": -0.83}, "mean_basin_volumes_Å3": {"Na": 8.8, "Sr": 17.4, "Cd": 14.5, "F": 16.9}}, "ground_state": {"method": "r²SCAN", "program": "our DFT code", "energy_above_hull_meV_per_atom": 79, "magnetic_order": "none"}, "run_times": {"this_property": ["Our DFT code, r²SCAN single point with Bader charges (20 atoms, 126 k-points): 8 s on 16 vCPUs (AMD EPYC)."]}}